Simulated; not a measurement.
{"formula": "PdIrO4", "space_group": "I4_1md", "property": "magnetic ground state among collinear orders", "method": {"name": "r²SCAN", "program": "dft", "known_error": "On oxides and halides that come out as metals without a U in our tests, it told rightly whether a magnet has a net moment or is an antiferromagnet in 25 of 44, and gave moments to 32 of 38 that have no magnetic order. Its competing phases and elements may have used any of our builds. Put on one zero, their energies agreed within 0.13 meV per atom in nine of ten, but about one magnetic run in fifty ended in another state."}, "notes": ["The moments are spins alone, and a site's is that within a sphere whose radius is about 0.4 of its atom's shortest bond.", "A label such as O1 counts that element's sites, in the structure's order.", "The values with spin–orbit coupling rest on a further run, with no atom moved and the spins started along c. All the others leave it out.", "Without a U, r²SCAN can turn an insulating oxide or halide with moments into a metal.", "r²SCAN can give a metal moments that are too large, or that the real one lacks, and can choose the wrong order."], "caution": "Some of these results are doubtful; see the notes after them.", "structure": {"cell": {"a": 6.399, "c": 6.299}, "sites": [["Pd", "4a", 0, 0, 0], ["Ir", "4a", 0, 0, 0.4983], ["O", "8b", 0, 0.1898, 0.2525], ["O", "8b", 0, 0.1982, 0.7433]], "relaxed_in": "r²SCAN", "starting_structure": "a calculated one from the Alexandria database"}, "values": {"magnetic_order": "antiferromagnetic", "kind_of_order_is_decided_in_this_method": true, "net_moment_μB_per_formula_unit": 0.0, "site_moments_μB": {"Ir": [0.28, -0.28], "O1": [0.04, -0.04], "O2": [0.06, -0.06]}, "with_spin_orbit": {"sizes_of_spin_moments_μB": {"Pd": 0.06, "Ir": 0.2}, "net_spin_moment_μB_per_formula_unit": 0.0}, "without_it_on_the_same_k_points": {"sizes_of_spin_moments_μB": {"Pd": 0.21, "Ir": 0.27}, "net_spin_moment_μB_per_formula_unit": 0.35}, "list_of_orders": [{"order": "spins opposed in half of the Ir–Pd pairs at 3.14 Å and all of the Ir–Ir pairs at 3.57 Å (0.2 μB on Pd)", "energy_meV_per_magnetic_atom": -8.5}, {"order": "the ground state's order (spins opposed in all of the Ir–Ir pairs at 3.57 Å)", "energy_meV_per_magnetic_atom": -1.5}, {"order": "parallel spins (0.2 μB on Pd and 0.1 μB on Ir)", "energy_meV_per_magnetic_atom": 0}]}, "ground_state": {"method": "r²SCAN", "program": "dft", "energy_above_hull_meV_per_atom": 16}, "notes_on_the_results": {"notes": ["By their coarse meshes of k-points, the list's energies can be several meV off.", "The crystal lies 16 meV per atom above another structure of this formula, one from our own calculations in space group P2/m.", "Spins are opposed in all of the Ir–Ir pairs at 3.57 Å. The spins form alternating (110) layers, 2.3 Å apart.", "This is the lowest state found from 11 collinear starts. The list's distances and energies, per Ir, are from rougher runs with fewer k-points, on the structure relaxed from parallel spins. With the two compared states relaxed and with the full k-points, this state lies 12.2 meV per Ir below parallel spins. The order that is lowest in the list has no final run to set against this one, so the pattern of the opposed spins is in doubt. The list leaves out further states, from +3.1 up.", "Its states at the Fermi level have no value with spin–orbit coupling, since the ground state and the further runs with it and without it don't all have the same net moment, which may or may not be the coupling's doing."]}}